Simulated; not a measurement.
{"formula": "CdFe2O4", "space_group": "Fd-3m", "property": "the gap and the moments in a hybrid functional", "method": {"name": "a hybrid functional, starting from the crystal as relaxed in r²SCAN+U (U = 2.5 eV on Fe)", "program": "dft", "settings": {"hybrid": "r2SCAN0"}, "run_in": "r²SCAN0", "as_run": ["The DFT code calculated the crystal as relaxed in r²SCAN+U, with no atom moved and in its magnetic order, in r²SCAN0, which has 25% exact exchange at every range, with the rest of exchange and correlation from r²SCAN."], "in_general": "Bands and any moments are made self-consistent in the hybrid from the ground state's magnetic order, with atoms held and without spin–orbit coupling. The less a crystal screens, the more exact exchange it needs. In our tests against 125 nonmagnetic solids' measured gaps, HSE06 was mostly nearer where PBE0 gave under 5 eV, which averaged 0.5 too wide. PBE0 was nearer above. Beyond 6.5 eV both fell short. The DFT code gives the levels and the moments, and our own scripts find the band edges among them."}, "notes": ["The DFT code calculated the crystal as relaxed in r²SCAN+U, with no atom moved and in its magnetic order, in r²SCAN0, which has 25% exact exchange at every range, with the rest of exchange and correlation from r²SCAN."], "structure": {"origin_choice": 2, "cell": {"a": 8.733}, "sites": [["Cd", "8a", 0.125, 0.125, 0.125], ["Fe", "16d", 0.5, 0.5, 0.5], ["O", "32e", 0.2673, 0.2673, 0.2673]], "relaxed_in": "r²SCAN+U (U = 2.5 eV on Fe)", "starting_structure": "a calculated one from the Materials Project"}, "values": {"band_gap_by_r²SCAN0_in_eV": 4.82}, "notes_on_the_results": {"notes": ["Band gap (r²SCAN0): 4.82 eV, direct. That is in the zone of the magnetic cell, which is twice as large as the crystal's primitive cell and folds its bands. r²SCAN+U's own gap is 2.40 eV, and its least direct gap is 2.45 eV.", "Moments in r²SCAN0: Fe 4.14 (4.02 before) μB, with a net moment of 0.00 μB per formula unit."]}, "run_times": {"this_calculation": ["r²SCAN0 single point with band energies (28 atoms, 32 k-points, bands at 3 k-points, spin-polarised): 2.1 min on 16 vCPUs (AMD EPYC)."]}}